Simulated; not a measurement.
{"formula": "Sr2RhO4", "space_group": "I4_1/acd", "property": "pair of antisites", "of": {"defect": "Rh and Sr on each other's sites", "charge": 0}, "method": {"name": "r²SCAN supercell, relaxed in a fixed cell", "program": "dft", "known_error": "It wasn't checked against measurement; in our tests larger cells changed it by up to 0.52 eV, and may change it by more where the two atoms aren't neighbours or leave their sites."}, "notes": ["Two nearby atoms of unlike elements, from among Rh and Sr, were exchanged in a ferromagnetic supercell of 112 atoms that repeats every 10.9 Å, and all atoms were relaxed in the fixed cell.", "The remaining notes are on the crystal's structure and ground state.", "Without a U, r²SCAN can turn an insulating oxide or halide with moments into a metal.", "r²SCAN can give a metal moments that are too large, or that the real one lacks, and can choose the wrong order."], "caution": "The crystal's structure or ground state is in some doubt; see the notes after the results.", "structure": {"origin_choice": 2, "cell": {"a": 5.448, "c": 25.834}, "sites": [["Sr", "16d", 0, 0.25, 0.0508], ["Rh", "8a", 0, 0.25, 0.375], ["O", "16d", 0, 0.25, 0.2953], ["O", "16f", 0.2004, 0.4504, 0.125]], "relaxed_in": "r²SCAN", "starting_structure": "a calculated one from the Materials Project"}, "values": {"energy_to_exchange_two_nearby_atoms_eV": 5.25}, "ground_state": {"method": "r²SCAN", "program": "dft", "energy_above_hull_meV_per_atom": 0, "magnetic_order": "ferromagnetic", "kind_of_order_is_decided_in_this_method": false}, "notes_on_the_results": {"notes": ["The pair is Rh–Sr (3.33 Å), whose exchange takes 5.25 eV.", "The mean distance to the atoms that were nearest to each site goes from 2.00 to 2.28 Å with Sr on Rh's site (6 O, which end at 2.20 to 2.43 Å) and from 2.62 to 2.67 Å with Rh on Sr's site (7 O, which end at 1.93 to 3.74 Å). Those atoms are each site's nearest before the swap, and needn't be so afterwards. The distances that shorten by 0.4 Å or more, to under 3.6 Å, are 1 Rh–Sr from 3.78 to 3.13 Å, 1 O–Rh from 2.73 to 1.93 Å, 2 O–Rh from 2.47 to 1.98 Å, 2 Rh–Sr from 3.82 to 3.32 Å, 1 O–Rh from 2.73 to 2.11 Å, 1 O–Rh from 3.97 to 3.49 Å and 1 more, which may include new bonds. In all, 1 Rh and 2 O move by 0.7 to 1.0 Å.", "The exchanged atoms' moments: Rh +1.0 μB, against +0.5 on its own site. Each is counted in a sphere whose size follows the atom's shortest bond, so part of a change can come from that. It changes the crystal's net moment by +2.03 μB.", "A learned potential (PET-OMat) gave DFT its first guess. It also pushed the atoms around this pair to look for other minima, and the lowest that it reached in that way led DFT to the form that counts. Also relaxed: the same pair from its first guess, 0.02 eV higher.", "The remaining notes are on the crystal's structure and ground state.", "The magnetic order is undecided, since the lowest states are too close to rank with confidence.", "The Rh ions lie on a symmetry axis and, by a rough count from the net moment, may have their d level partly filled. Uniform strains that split it led to no clearly lower state, but no run started from a Jahn–Teller distortion that alternates from ion to ion. So r²SCAN could have missed a gap that needs such a distortion, or an order of the orbitals or charges.", "The ground state leaves out spin–orbit coupling, which is strong on Rh, and can change or remove the moments, and with them the order and any gap."]}, "run_times": {"this_property": ["Choice of a supercell: 1 s on 16 vCPUs (AMD EPYC).", "The learned potential PET-OMat, relaxations of a supercell with an antisite pair (112 atoms, 1 defect position): 2.3 min on 16 vCPUs (AMD EPYC).", "r²SCAN relaxation in a fixed cell, 3 runs (112 atoms, 12 k-points, spin-polarised): from 4.1 min (6 steps) to 5.6 min (7 steps) on 16 vCPUs (AMD EPYC), summing to 14 min.", "r²SCAN single point, 3 runs (spin-polarised): from 47 s (28 atoms, 384 k-points) to 2.9 min (112 atoms, 12 k-points) on 16 vCPUs (AMD EPYC), summing to 6.1 min.", "r²SCAN single point (28 atoms, 48 k-points, spin-polarised): 32 s on 4 vCPUs (AMD EPYC).", "r²SCAN single point, 3 runs (112 atoms, 96 k-points, spin-polarised): 8.0 to 9.5 min each on 32 vCPUs (AMD EPYC), summing to 26 min.", "Together these used 20 vCPU-hours.", "Its runs, timed or not, include those on the perfect crystal."]}}